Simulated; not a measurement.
{"formula": "LiCaP3O9", "space_group": "P-1", "property": "orbital make-up of the electronic states", "method": {"name": "r²SCAN, with Löwdin's projections of the states", "program": "our DFT code", "known_error": "In our tests on 61 crystals, our DFT code and VASP agreed within 0.05 eV on a centre and 1 point on a share nine times in ten, but another choice of orbitals often changes a share by 10 to 60% of itself, and typically moves a centre by 0.1 eV, or by 0.3 for an early metal's d and 0.7 for a metal's p."}, "notes": ["Our DFT code projects the states on free atoms' orbitals, made orthogonal by Löwdin's method, and our own script averages over energy, so counts and shares are approximate.", "A shell's centre is the mean energy of the middle 80% of its filled states, over all its element's atoms, and its marks are the means around their 10% and 90% points. Its count includes its share of the bonds, so a formally empty shell has one too.", "Energies are from the valence-band top, and states are counted down to −12 eV. A shell may have gaps between its marks, so its centre is a mean and needn't be a level. Weight in a distant band can pull a mark far out, and the centre too.", "The shares of the highest filled and the lowest empty state are means over any states that are degenerate with them. Those within 0.3 eV can differ, since a flatter band nearby can outweigh that state.", "The empty d shell of Ca is projected on for the shares, and not for the counts.", "The d shell of Ca is wide enough to take in part of the neighbours' states, so its weight in the filled states can be too high.", "The remaining notes are on the crystal's structure and ground state.", "The gap in r²SCAN is typically 20 to 30% too narrow, by our tests."], "caution": "Some of these results are doubtful; see the notes after them.", "values": {"filled_shells": {"P 3p": {"electrons_per_atom": 1.1, "centre_eV": -5.46, "lower_mark_eV": -10.0, "upper_mark_eV": -1.9}, "O 2p": {"electrons_per_atom": 5.1, "centre_eV": -2.66, "lower_mark_eV": -6.8, "upper_mark_eV": -0.4}}, "shares_within_0.3_eV_of_the_valence_band_top_percent": {"O 2p": 97, "P 3p": 1, "Ca 3d": 1, "the rest": 2}, "shares_within_0.3_eV_of_the_conduction_band_bottom_percent": {"O 2p": 5, "Ca 3d": 4, "P 3p": 1, "the rest": 90}, "shares_of_the_highest_filled_state_percent": {"O 2p": 97, "P 3p": 1, "Ca 3d": 1, "the rest": 2}, "shares_of_the_lowest_empty_state_percent": {"O 2p": 3, "Ca 3d": 3, "P 3p": 1, "the rest": 93}}, "structure": {"cell": {"a": 6.671, "b": 6.943, "c": 7.354, "alpha": 83.59, "beta": 81.11, "gamma": 81.9}, "sites": [["Li", "2i", 0.0332, 0.1662, 0.1743], ["Ca", "2i", 0.4831, 0.776, 0.8577], ["P", "2i", 0.0998, 0.6139, 0.212], ["P", "2i", 0.2821, 0.8443, 0.4482], ["P", "2i", 0.3495, 0.2924, 0.7705], ["O", "2i", 0.1382, 0.7602, 0.0498], ["O", "2i", 0.1376, 0.3628, 0.7031], ["O", "2i", 0.1652, 0.4028, 0.1917], ["O", "2i", 0.1829, 0.6691, 0.39], ["O", "2i", 0.2248, 0.8535, 0.6513], ["O", "2i", 0.2527, 0.022, 0.3174], ["O", "2i", 0.344, 0.1149, 0.9065], ["O", "2i", 0.4382, 0.4532, 0.8353], ["O", "2i", 0.4769, 0.2378, 0.5752]], "relaxed_in": "r²SCAN", "starting_structure": "a measured one from the Crystallography Open Database"}, "ground_state": {"method": "r²SCAN", "program": "our DFT code", "energy_above_hull_meV_per_atom": 0, "magnetic_order": "none"}, "notes_on_the_results": {"notes": ["What a shell has below the lowest energy that is counted, as in the 2s bands of N, O and F, is left out, so its count can be short. That limit may run through a band here, so the marks and centres of P 3p may depend on it.", "The rest of the states lies in shells that aren't named, such as most elements' outer s, or in no orbital, as between the atoms. At the conduction-band bottom it is so large that the named shells are a poor description. Most metals' empty p shells aren't projected on, so their neighbours' counts and shares take in part of that weight."]}, "run_times": {"this_property": ["Our DFT code, r²SCAN single point with density of states, 2 runs (28 atoms, 4×4×4 k-mesh, 576-point k-mesh for the density of states): 71 to 82 s each on 16 vCPUs (AMD EPYC).", "Of these, the runs added for the analysis of the shells (methods run: r²SCAN) used 19 vCPU-minutes.", "Of these, the runs added for the analysis of the band edges (methods run: r²SCAN) used 22 vCPU-minutes.", "A calculation may also rest on runs that weren't added for it."]}}